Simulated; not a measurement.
{"formula": "Sr2MgIr2", "space_group": "C2/c", "property": "magnetic ground state among collinear orders", "method": {"name": "r²SCAN", "program": "dft", "known_error": "On metals with no moment on V to Ni or in an f shell in our tests, it told rightly whether a magnet has a net moment or is an antiferromagnet in 4 of 7, gave moments to 7 of 18 that have no magnetic order, and made weak magnets' moments several times too large. Its competing phases and elements may have used any of our builds. Put on one zero, their energies agreed within 0.13 meV per atom in nine of ten, but about one magnetic run in fifty ended in another state."}, "notes": ["The moments are spins alone, and a site's is that within a sphere whose radius is about 0.4 of its atom's shortest bond.", "The values with spin–orbit coupling rest on a further run, with no atom moved and the spins started along c. All the others leave it out."], "caution": "Some of these results are doubtful; see the notes after them.", "values": {"magnetic_order": "ferromagnetic", "kind_of_order_is_decided_in_this_method": false, "net_moment_μB_per_formula_unit": 0.39, "magnetisation_T": 0.037, "site_moments_μB": {"Ir": 0.18}, "spin_polarisation_at_fermi_level_percent": -13, "with_spin_orbit": {"sizes_of_spin_moments_μB": {"Ir": 0.15}, "net_spin_moment_μB_per_formula_unit": 0.32}, "without_it_on_the_same_k_points": {"sizes_of_spin_moments_μB": {"Ir": 0.19}, "net_spin_moment_μB_per_formula_unit": 0.41}, "list_of_orders": [{"order": "parallel spins", "energy_meV_per_magnetic_atom": 0}, {"order": "spins opposed in all of the Ir–Ir pairs at 4.47 Å", "energy_meV_per_magnetic_atom": 0.9}, {"order": "no moments", "energy_meV_per_magnetic_atom": 5.8}]}, "structure": {"cell": {"a": 10.104, "b": 6.019, "c": 8.182, "beta": 102.4}, "sites": [["Sr", "8f", 0.1489, 0.1388, 0.1471], ["Mg", "4e", 0, 0.5905, 0.25], ["Ir", "8f", 0.1419, 0.3507, 0.508]], "relaxed_in": "r²SCAN", "starting_structure": "a calculated one from the Alexandria database"}, "ground_state": {"method": "r²SCAN", "program": "dft", "energy_above_hull_meV_per_atom": 62}, "notes_on_the_results": {"notes": ["By their coarse meshes of k-points, the list's energies can be several meV off.", "The polarisation is averaged over about 0.1 eV, and is negative since it favours the minority spin.", "Another structure of this formula, one from Alexandria in space group Immm, lies 15 meV per atom below the crystal.", "The magnetic order is undecided, since the lowest states are too close to rank with confidence. One of them has opposed spins and no net moment, and the values are for another. DFT often gives a metal weak moments that the real one lacks, so this one's may not be real.", "This is the lowest state found from 11 collinear starts. The list's distances and energies, per Ir, are from rougher runs with fewer k-points, on the structure relaxed from parallel spins. With the full k-points, and relaxed only where that promised a gain, the best other state lies 0.9 meV per Ir higher."]}}